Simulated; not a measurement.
{"title": "Surface group's replacement, on amorphous SiO₂ with 4.1 OH per nm²: CF₃COOH replaces a surface OH with O₂CCF₃, releasing H₂O", "sort": "surface group's replacement", "process": "Steps of this sort occur in a surface's treatment before or during atomic layer deposition. These molecules and this surface are one of many combinations that were calculated for comparison, and need not be a working process.", "equation": "OH* + CF₃COOH → O₂CCF₃* + H₂O", "notation": "A star marks what is bound to the surface.", "surface": "amorphous SiO₂ with 4.1 OH per nm²", "molecules": ["CF₃COOH, trifluoroacetic acid", "H₂O, water"], "series": [{"series": "on several surfaces: CF₃COOH replaces a surface OH with O₂CCF₃, releasing H₂O", "what_changes": "the surface", "here": "amorphous SiO₂ with 4.1 OH per nm²"}, {"series": "on amorphous SiO₂ with 4.1 OH per nm²: HY replaces a surface OH with Y, releasing H₂O", "what_changes": "the molecule HY", "here": "CF₃COOH"}], "method": {"slab": "The slab was cut from a glass that the learned potential PET-MAD-S 1.6 quenched from the melt, and that r²SCAN+rVV10 relaxed to zero stress. Its lower part is held, and the cut bonds there are capped with H or OH. That potential chose which silanols to condense, and annealed the top, and r²SCAN+rVV10 then chose among several forms. This is one patch of 1.5 nm² of one glass, whose sites differ from each other and from other patches'. It has strained small rings, and hollows about 5 Å deep. For this record DFT relaxed all but the 34 held atoms of the slab's 101 (Si₂₉H₁₂O₆₀), in a periodic cell of 12.05 by 12.04 Å at 91° (1.45 nm²) that is 27.5 Å high.", "dft": "Plane-wave PAW DFT in our DFT code, with a cutoff of 570 eV (around which the plane waves fade out), the Γ point alone, Gaussian smearing of 0.01 eV and a dipole correction. Each gas is one molecule in a box, at the same cutoff. Structures were converged on r²SCAN+rVV10's own forces, to 0.03 eV/Å unless a doubt says otherwise, by our optimiser, in which a learned potential only chooses the next point. Each energy is then a single point with a search for lower electronic states, magnetic ones included. The values in HSE06-D3(BJ), rev-vdW-DF2, RPBE and ωB97M-V are such single points on r²SCAN+rVV10's structures, and not those methods' own minima or saddles. RPBE has no dispersion term, so can put a state that dispersion binds, as it does a large adsorbed molecule, far too high.", "search": "Paths were searched with the potential PET-MAD (PET-MAD-S 1.6, learned from r²SCAN without spin), with D3(BJ) added. From 6 choices of reacting atoms it relaxed 224 poses with the bonds half made, tried to climb from 36 of them to saddles, and drove the bonds from 20 other starts, and found 34 paths, repeats included. The choices were of these sorts: in place of an OH bonded to one Si, with the molecule's hydrogen going straight to the OH; in place of an OH bonded to one Si, with the acid's other oxygen binding. A second learned potential made 191 further searches for saddles and relaxed 200 poses of the adsorbed gas. 7 of the lowest paths were then tried in DFT. The record gives one that runs downhill from the gas if there is one, and otherwise the lowest, preferring those without side reactions. Each saddle has a negative curvature in DFT, and was followed down on both sides. A lower path, or another reaction altogether, may exist. Any barrier between the gas and the path's start wasn't searched for in DFT.", "clusters": "A value “on a cluster” is the slab's in ωB97M-V, plus the named method's less ωB97M-V's on C2H5F3O6Si, which is cut from each structure around the reacting atoms, with H on its 3 cut bonds. A gas is its own cluster. Those runs are our DFT code's, all-electron and scalar-relativistic, with the functionals in x2c-TZVPPall with added diffuse functions, and with no counterpoise correction. CCSD(T) is on restricted Hartree–Fock orbitals, with a frozen core and frozen natural orbitals, in x2c-TZVPPall, and MP2 adds the step to x2c-QZVPPall with diffuse functions, without extrapolating. Whatever the cluster leaves out, such as most of a molecule's binding by dispersion, stays the hybrid's. As a test of the cut, the change from r²SCAN+rVV10 to ωB97M-V in the barrier differs by 0.02 eV between cluster and slab, or 2% of that value.", "zero_point_terms": "They are harmonic, from the vibrations of 14 atoms at and around the reacting bonds, with all the others held. Each is for r²SCAN+rVV10's own states, and needn't suit a method whose value is between others.", "warnings": "The optimiser's points go through the program's interface for dynamics, which can warn of a trajectory's energy whenever the search jumps to an unrelated structure. A real change of electronic state at a given structure shows against its single point, and is then listed as a doubt."}, "known_errors": ["This sort of step hasn't been checked against measurements. Where 17 of our saddles' energies from the gas were set against experiments, mostly for small molecules on silicon and metals, r²SCAN+rVV10 was off by 0.38 eV on average (70% of their mean size), and too low in 16. On the same structures the error was 0.30 eV (55%) in rev-vdW-DF2, 0.28 eV (51%) in RPBE.", "In 97 random steps of this kind, searched with one potential, a second search with twice the tries found a path more than 0.1 eV lower, or one with no barrier, in 16, where barriers averaged 0.9 eV. Three slower ones hadn't ended, and neither search can find a mechanism that wasn't among its routes.", "On our structures, mostly of non-metals, VASP's single points repeated 133 of r²SCAN+rVV10's barriers to 0.008 eV on average (1% of their mean size), and 159 reaction energies to 0.012 eV (1%). A finer k-mesh moved such values by under 0.01 eV on average (under 1%), and by 0.17 eV at most.", "Energies are electronic ones, extrapolated to no smearing, with no zero-point, thermal or entropy terms and no spin–orbit coupling. They hold for this slab and coverage, and the slab's size wasn't varied for this case."], "reacting_bonds": {"site_and_mechanism": "in place of an OH bonded to one Si, with the acid's other oxygen binding", "bonds_to_form": ["H109–O92", "Si71–O104"], "bonds_to_break": ["O102–H109", "Si71–O92"]}, "outcome": "Two saddles were found on the path.", "values": [{"quantity": "barrier", "definition": "The energy of saddle 1 less that of the adsorbed complex. It's the path's largest rise from a minimum to a later saddle. The path itself starts 0.12 eV above the latter, and no barrier between those two was calculated.", "eV": {"r²SCAN+rVV10": 1.1, "CCSD(T) on a cluster": 1.26, "HSE06-D3(BJ)": 1.16, "rev-vdW-DF2": 1.09, "RPBE": 1.12, "ωB97M-V": 1.19}, "agreement": "The slab's 4 methods with dispersion span 0.10 eV, or 9% of r²SCAN+rVV10's value.", "zero_point_term_to_add_eV": {"r²SCAN+rVV10": -0.02}}, {"quantity": "saddle's energy from the gas", "definition": "The energy of saddle 1 less that of the reactants apart. It's negative where the saddle lies below the gas's level.", "eV": {"r²SCAN+rVV10": 0.07, "CCSD(T) on a cluster": 0.27, "HSE06-D3(BJ)": 0.19, "rev-vdW-DF2": 0.17, "RPBE": 1.03, "ωB97M-V": 0.2}, "agreement": "The slab's 4 methods with dispersion agree on the sign, and span 0.13 eV. RPBE, without dispersion, has the same sign as r²SCAN+rVV10.", "zero_point_term_to_add_eV": {"r²SCAN+rVV10": 0.01}}, {"quantity": "reverse barrier", "definition": "The energy of saddle 1 less that of the path's end. It's the largest such rise on the way back from the path's end.", "eV": {"r²SCAN+rVV10": 0.55, "CCSD(T) on a cluster": 0.72, "HSE06-D3(BJ)": 0.66, "rev-vdW-DF2": 0.59, "RPBE": 0.97, "ωB97M-V": 0.65}, "agreement": "The slab's 4 methods with dispersion span 0.11 eV, or 20% of r²SCAN+rVV10's value.", "zero_point_term_to_add_eV": {"r²SCAN+rVV10": -0.01}}, {"quantity": "adsorption energy", "definition": "The energy of the adsorbed complex less that of the reactants apart. It's negative where the gas binds, before it reacts. Only places near the reacting sites were searched.", "eV": {"r²SCAN+rVV10": -1.03, "CCSD(T) on a cluster": -1.0, "HSE06-D3(BJ)": -0.97, "rev-vdW-DF2": -0.92, "RPBE": -0.09, "ωB97M-V": -0.99}, "agreement": "The slab's 4 methods with dispersion agree on the sign, and span 0.11 eV, or 11% of r²SCAN+rVV10's value. RPBE, without dispersion, has the same sign as r²SCAN+rVV10.", "zero_point_term_to_add_eV": {"r²SCAN+rVV10": 0.04}}, {"quantity": "reaction energy", "definition": "The energy of the products apart less that of the reactants apart. It's negative where the step releases energy. The surface after was relaxed from this path's end, and may not be in its lowest form.", "eV": {"r²SCAN+rVV10": 0.07, "CCSD(T) on a cluster": 0.02, "HSE06-D3(BJ)": 0.05, "rev-vdW-DF2": 0.1, "RPBE": 0.26, "ωB97M-V": 0.04}, "agreement": "The slab's 4 methods with dispersion agree on the sign, and span 0.06 eV. RPBE, without dispersion, has the same sign as r²SCAN+rVV10.", "zero_point_term_to_add_eV": {"r²SCAN+rVV10": -0.07}}, {"quantity": "reaction energy to the lowest product found", "definition": "The same equation's energy, to the lowest product of a separate search over sites and conformers, which a learned potential proposed and DFT relaxed. No path to that product was calculated. This case's series take this value. Its route or site, before it relaxed: in place of an OH bonded to one Si, with the molecule's hydrogen going straight to the OH. In it Si71 is bonded to O78, O65, O66 and O102; O102 is bonded to C103 and Si71.", "eV": {"r²SCAN+rVV10": -0.07, "HSE06-D3(BJ)": -0.09, "rev-vdW-DF2": -0.05, "RPBE": 0.26, "ωB97M-V": -0.08}, "agreement": "The slab's 4 methods with dispersion agree on the sign, and span 0.04 eV. RPBE, without dispersion, has the opposite sign to r²SCAN+rVV10."}, {"quantity": "reaction energy before anything leaves", "definition": "The energy of the path's end less that of the reactants apart.", "eV": {"r²SCAN+rVV10": -0.48, "CCSD(T) on a cluster": -0.45, "HSE06-D3(BJ)": -0.46, "rev-vdW-DF2": -0.42, "RPBE": 0.06, "ωB97M-V": -0.45}, "agreement": "The slab's 4 methods with dispersion agree on the sign, and span 0.06 eV, or 12% of r²SCAN+rVV10's value. RPBE, without dispersion, has the opposite sign to r²SCAN+rVV10.", "zero_point_term_to_add_eV": {"r²SCAN+rVV10": 0.02}}, {"quantity": "desorption energy of what leaves", "definition": "The energy of the products apart less that of the path's end. It includes the surface's relaxation afterwards, and no barrier to it was searched for.", "eV": {"r²SCAN+rVV10": 0.56, "CCSD(T) on a cluster": 0.47, "HSE06-D3(BJ)": 0.52, "rev-vdW-DF2": 0.51, "RPBE": 0.21, "ωB97M-V": 0.49}, "agreement": "The slab's 4 methods with dispersion agree on the sign, and span 0.07 eV, or 13% of r²SCAN+rVV10's value. RPBE, without dispersion, has the same sign as r²SCAN+rVV10.", "zero_point_term_to_add_eV": {"r²SCAN+rVV10": -0.09}}], "rate_constants": {"about": "log₁₀ of rates in s⁻¹ over one saddle at one site, by harmonic transition-state theory. Each takes its method's energies, and r²SCAN+rVV10's quantum vibrations of the atoms that the zero-point terms cover, with those under 50 cm⁻¹ raised to that. The spread is that of the methods with dispersion. It isn't the whole error, since tunnelling, other paths, anharmonic motion and the other atoms' entropy are left out. None is given where a barrier is too low for the theory, or from a molecule that the method binds by under 3kT. They haven't been checked against measurements, and aren't rates of growth or etching.", "tables": [{"of": "From the gas over saddle 1. It's for a free site and an ideal gas at 1 Torr, and holds while adsorbed molecules mostly desorb again. None is given where they would mostly fill the site.", "rates": [{"celsius": 100, "log10_per_second": {"r²SCAN+rVV10": null, "CCSD(T) on a cluster": null, "HSE06-D3(BJ)": -3.9, "rev-vdW-DF2": -3.6, "RPBE": -15.2, "ωB97M-V": null}}, {"celsius": 200, "log10_per_second": {"r²SCAN+rVV10": -1.9, "CCSD(T) on a cluster": -4.1, "HSE06-D3(BJ)": -3.3, "rev-vdW-DF2": -3.1, "RPBE": -12.2, "ωB97M-V": -3.3}, "spread_in_decades": 2.2}, {"celsius": 300, "log10_per_second": {"r²SCAN+rVV10": -1.8, "CCSD(T) on a cluster": -3.5, "HSE06-D3(BJ)": -2.9, "rev-vdW-DF2": -2.7, "RPBE": -10.2, "ωB97M-V": -2.9}, "spread_in_decades": 1.7}, {"celsius": 400, "log10_per_second": {"r²SCAN+rVV10": -1.6, "CCSD(T) on a cluster": -3.1, "HSE06-D3(BJ)": -2.6, "rev-vdW-DF2": -2.4, "RPBE": -8.8, "ωB97M-V": -2.6}, "spread_in_decades": 1.5}]}, {"of": "From the adsorbed complex over saddle 1. The molecule can desorb instead, so this doesn't rank gases by how readily they react.", "rates": [{"celsius": 100, "log10_per_second": {"r²SCAN+rVV10": -3.0, "CCSD(T) on a cluster": -5.2, "HSE06-D3(BJ)": -3.8, "rev-vdW-DF2": -2.9, "RPBE": null, "ωB97M-V": -4.2}, "spread_in_decades": 2.3}, {"celsius": 200, "log10_per_second": {"r²SCAN+rVV10": 0.0, "CCSD(T) on a cluster": -1.7, "HSE06-D3(BJ)": -0.6, "rev-vdW-DF2": 0.1, "RPBE": null, "ωB97M-V": -1.0}, "spread_in_decades": 1.8}, {"celsius": 300, "log10_per_second": {"r²SCAN+rVV10": 2.0, "CCSD(T) on a cluster": 0.5, "HSE06-D3(BJ)": 1.5, "rev-vdW-DF2": 2.0, "RPBE": null, "ωB97M-V": 1.1}, "spread_in_decades": 1.5}, {"celsius": 400, "log10_per_second": {"r²SCAN+rVV10": 3.3, "CCSD(T) on a cluster": 2.1, "HSE06-D3(BJ)": 2.9, "rev-vdW-DF2": 3.4, "RPBE": null, "ωB97M-V": 2.6}, "spread_in_decades": 1.3}]}, {"of": "Backwards from the path's end over saddle 1. The molecule can desorb instead, so this doesn't rank gases by how readily they react.", "rates": [{"celsius": 100, "log10_per_second": {"r²SCAN+rVV10": 4.3, "CCSD(T) on a cluster": 2.0, "HSE06-D3(BJ)": 2.8, "rev-vdW-DF2": 3.7, "RPBE": -1.5, "ωB97M-V": 2.9}, "spread_in_decades": 2.3}, {"celsius": 200, "log10_per_second": {"r²SCAN+rVV10": 5.7, "CCSD(T) on a cluster": 3.9, "HSE06-D3(BJ)": 4.5, "rev-vdW-DF2": 5.2, "RPBE": null, "ωB97M-V": 4.6}, "spread_in_decades": 1.8}, {"celsius": 300, "log10_per_second": {"r²SCAN+rVV10": 6.6, "CCSD(T) on a cluster": 5.1, "HSE06-D3(BJ)": 5.6, "rev-vdW-DF2": 6.2, "RPBE": null, "ωB97M-V": 5.7}, "spread_in_decades": 1.5}, {"celsius": 400, "log10_per_second": {"r²SCAN+rVV10": 7.2, "CCSD(T) on a cluster": 5.9, "HSE06-D3(BJ)": 6.4, "rev-vdW-DF2": 6.9, "RPBE": null, "ωB97M-V": 6.5}, "spread_in_decades": 1.3}]}]}, "states": {"about": "All of these are r²SCAN+rVV10's, unless a key names another method. An atom's number is its place in the cell, and a bonded neighbour is any atom within about 1.3 times the sum of the covalent radii, which at a saddle can be a mere contact. Energies count from the surface before the step, with any arriving gas far away. An imaginary wavenumber is from DFT's curvature along a direction that the optimiser's model gave, so its size is a lower limit. Stiff vibrations are the harmonic ones above 1300 cm⁻¹, of the atoms around the reacting bonds alone. A slab's gap and edges are those of the whole thin slab at its k-points, surface states and underside included, so they aren't the material's own. Where a molecule has no bound empty level, its LUMO is a state of its box. The dipole is the whole cell's, and is positive where its positive end is on top.", "in_order": [{"state": "the surface before the step", "is": "a minimum", "lengths_Å": {"Si71–O92": 1.62}, "stiff_vibrations_per_cm": [3891], "bonded_neighbours_Å": {"Si71": "O65 1.61, O78 1.61, O92 1.62, O66 1.65", "O92": "H93 0.96, Si71 1.62"}, "bader_charges_e": {"Si71": 3.35, "O92": -1.44}, "gap_eV": {"r²SCAN+rVV10": 6.22, "HSE06-D3(BJ)": 7.34}, "band_edges_from_the_vacuum_eV": {"r²SCAN+rVV10": {"highest_filled": -8.15, "lowest_empty": -1.93}, "HSE06-D3(BJ)": {"highest_filled": -9.09, "lowest_empty": -1.75}}, "dipole_e_Å": -0.49}, {"state": "the arriving gas", "is": "a molecule of C₂HO₂F₃", "lengths_Å": {"O102–H109": 0.97}, "stiff_vibrations_per_cm": [1405, 1850, 3725], "bonded_neighbours_Å": {"O102": "H109 0.97, C103 1.34", "O104": "C103 1.19", "H109": "O102 0.97"}, "bader_charges_e": {"O102": -1.14, "O104": -1.18, "H109": 0.61}, "homo_lumo_gap_eV": {"r²SCAN+rVV10": 5.75, "HSE06-D3(BJ)": 7.22}}, {"state": "the adsorbed complex", "is": "a minimum off the path, the lowest that was found with the gas whole, which may lie at another site", "energy_eV": -1.03, "lengths_Å": {"O102–H109": 1.0, "H109–O92": 1.69, "O104–H101": 1.73}, "stiff_vibrations_per_cm": [1455, 1795, 3190, 3858], "bonded_neighbours_Å": {"O92": "H93 0.96, Si71 1.65", "H101": "O100 0.97", "O102": "H109 1.00, C103 1.31", "O104": "C103 1.21", "H109": "O102 1.00"}, "bader_charges_e": {"O92": -1.43, "H101": 0.67, "O102": -1.2, "O104": -1.23, "H109": 0.66, "sum over the atoms from the gas": -0.03}, "gap_eV": {"r²SCAN+rVV10": 5.75, "HSE06-D3(BJ)": 7.21}, "dipole_e_Å": -0.52}, {"state": "the path's start", "is": "a minimum", "energy_eV": -0.91, "lengths_Å": {"H109–O92": 1.64, "Si71–O104": 3.97, "O102–H109": 1.01, "Si71–O92": 1.64}}, {"state": "saddle 1", "is": "a saddle", "energy_eV": 0.07, "lengths_Å": {"H109–O92": 1.08, "Si71–O104": 1.92, "O102–H109": 1.35, "Si71–O92": 1.81}, "angles_deg": {"O102–H109–O92": 158, "Si71–O92–H109": 117, "O92–Si71–O104": 81}, "imaginary_wavenumber_per_cm": 81, "stiff_vibrations_per_cm": [1461, 1490, 1735, 2038, 3775], "bonded_neighbours_Å": {"Si71": "O65 1.64, O66 1.64, O78 1.66, O92 1.81, O104 1.92", "O92": "H93 0.97, H109 1.08, Si71 1.81", "O102": "C103 1.24", "O104": "C103 1.27, Si71 1.92", "H109": "O92 1.08"}, "bader_charges_e": {"Si71": 3.35, "O92": -1.35, "O102": -1.19, "O104": -1.33, "H109": 0.66}, "gap_eV": {"r²SCAN+rVV10": 5.22, "HSE06-D3(BJ)": 6.59}, "dipole_e_Å": -0.34}, {"state": "intermediate 1", "is": "a minimum", "energy_eV": -0.31, "lengths_Å": {"H109–O92": 0.98, "Si71–O104": 1.71, "O102–H109": 1.89, "Si71–O92": 2.03}}, {"state": "saddle 2", "is": "a saddle", "energy_eV": -0.24, "lengths_Å": {"H109–O92": 0.97, "Si71–O104": 1.67, "O102–H109": 2.1, "Si71–O92": 2.95}, "angles_deg": {"O102–H109–O92": 134, "Si71–O92–H109": 91, "O92–Si71–O104": 72}, "imaginary_wavenumber_per_cm": 114, "stiff_vibrations_per_cm": [1370, 1651, 1823, 3738, 3845], "bonded_neighbours_Å": {"Si71": "O78 1.60, O65 1.61, O66 1.63, O104 1.67", "O92": "H93 0.96, H109 0.97", "O102": "C103 1.20", "O104": "C103 1.32, Si71 1.67", "H109": "O92 0.97"}, "bader_charges_e": {"Si71": 3.36, "O92": -1.18, "O102": -1.18, "O104": -1.41, "H109": 0.6}, "gap_eV": {"r²SCAN+rVV10": 5.18, "HSE06-D3(BJ)": 6.68}, "dipole_e_Å": -0.74}, {"state": "the path's end", "is": "a minimum", "energy_eV": -0.48, "lengths_Å": {"H109–O92": 0.97, "Si71–O104": 1.68, "O102–H109": 1.88, "Si71–O92": 3.28}, "stiff_vibrations_per_cm": [1384, 1644, 1804, 3616, 3863], "bonded_neighbours_Å": {"Si71": "O78 1.59, O65 1.60, O66 1.62, O104 1.68", "O92": "H93 0.96, H109 0.97", "O102": "C103 1.20", "O104": "C103 1.31, Si71 1.68", "H109": "O92 0.97"}, "bader_charges_e": {"Si71": 3.36, "O92": -1.2, "O102": -1.18, "O104": -1.41, "H109": 0.63}, "gap_eV": {"r²SCAN+rVV10": 5.36, "HSE06-D3(BJ)": 6.79}, "dipole_e_Å": -0.38}, {"state": "the surface after the step", "is": "a minimum", "lengths_Å": {"Si71–O104": 1.68}, "stiff_vibrations_per_cm": [1367, 1795], "bonded_neighbours_Å": {"Si71": "O78 1.60, O65 1.60, O66 1.62, O104 1.68", "O102": "C103 1.20", "O104": "C103 1.33, Si71 1.68"}, "bader_charges_e": {"Si71": 3.35, "O102": -1.19, "O104": -1.39}, "gap_eV": {"r²SCAN+rVV10": 5.6, "HSE06-D3(BJ)": 7.04}, "band_edges_from_the_vacuum_eV": {"r²SCAN+rVV10": {"highest_filled": -8.39, "lowest_empty": -2.79}, "HSE06-D3(BJ)": {"highest_filled": -9.34, "lowest_empty": -2.3}}, "dipole_e_Å": -0.66}, {"state": "the leaving gas", "is": "a molecule of H₂O", "lengths_Å": {"H109–O92": 0.96}, "stiff_vibrations_per_cm": [1642, 3813, 3913], "bonded_neighbours_Å": {"O92": "H109 0.96, H93 0.96", "H109": "O92 0.96"}, "bader_charges_e": {"O92": -1.14, "H109": 0.57}, "homo_lumo_gap_eV": {"r²SCAN+rVV10": 7.22, "HSE06-D3(BJ)": 7.97}}]}, "structures": {"about": "Positions in Å of the reacting groups and the atoms that hold them, with the vacuum along +z. The slab is periodic in its plane, so two bonded atoms may be printed a cell apart. The minima and saddles are r²SCAN+rVV10's.", "the path's start": "O65 10.72 1.82 13.40; O66 10.57 -0.84 13.88; Si71 10.28 0.67 14.45; O78 8.76 0.97 14.83; O92 11.20 0.89 15.80; H93 11.99 0.34 15.88; O102 12.72 3.02 15.82; C103 13.88 2.42 15.63; O104 14.05 1.23 15.54; C105 15.07 3.41 15.58; F106 15.80 3.27 16.69; F107 15.84 3.15 14.53; F108 14.66 4.68 15.51; H109 12.02 2.30 15.85", "saddle 1": "O65 10.62 1.80 13.44; O66 10.68 -0.88 13.95; Si71 10.38 0.61 14.55; O78 8.73 0.81 14.62; O92 10.27 0.28 16.33; H93 9.38 0.41 16.67; O102 12.20 1.32 17.28; C103 12.69 1.44 16.14; O104 12.19 1.04 15.04; C105 14.00 2.24 16.01; F106 14.64 2.32 17.17; F107 14.81 1.76 15.09; F108 13.64 3.51 15.65; H109 11.05 0.69 16.96", "saddle 2": "O65 10.71 1.81 13.39; O66 10.54 -0.81 13.87; Si71 10.27 0.68 14.46; O78 8.77 1.05 14.87; O92 9.58 -1.08 16.71; H93 8.76 -1.58 16.69; O102 10.35 1.52 17.58; C103 11.31 1.44 16.88; O104 11.40 0.93 15.66; C105 12.70 1.99 17.30; F106 12.70 2.37 18.56; F107 13.67 1.11 17.09; F108 12.98 3.09 16.53; H109 9.39 -0.32 17.27", "the path's end": "O65 10.71 1.82 13.39; O66 10.58 -0.82 13.87; Si71 10.27 0.67 14.41; O78 8.79 1.01 14.90; O92 9.09 -1.30 16.76; H93 9.11 -1.96 17.45; O102 10.25 1.06 17.66; C103 11.20 1.23 16.95; O104 11.34 0.90 15.68; C105 12.49 1.90 17.46; F106 12.37 2.29 18.72; F107 13.53 1.07 17.36; F108 12.77 3.00 16.71; H109 9.22 -0.44 17.19"}, "run_times": ["search for the step's paths with the learned potential PET-MAD and D3(BJ) (109 atoms): 4,306 s on 16 vCPUs (AMD EPYC).", "first guesses at the step's saddles with the learned potential PET-MAD and D3(BJ) (109 atoms): 349 s on 16 vCPUs (AMD EPYC).", "searches for saddles and their ends with a learned potential, and not DFT, 3 runs (109 atoms): 63 to 377 s each on one shared H100.", "turning groups about their bonds, with no energies: 2 s on 4 vCPUs (AMD EPYC).", "relaxations with a learned potential, and not DFT, 2 runs (106 to 109 atoms): 27 to 51 s each on one shared H100.", "checks of the proposed structures with the learned potential PET-MAD and D3(BJ), 2 runs (109 atoms): 45 to 196 s each on 8 vCPUs (AMD EPYC).", "r²SCAN+rVV10 relaxation in our DFT code, with the learned potential PET-MAD choosing the steps, 10 runs (101 to 109 atoms): 33 to 210 s each on 16 vCPUs (AMD EPYC, AMD EPYC 9755, Intel Xeon).", "r²SCAN+rVV10 single point in our DFT code, with a search for lower electronic states, 15 runs (101 to 109 atoms): 44 to 126 s each on 16 vCPUs (AMD EPYC, AMD EPYC 9755, Intel Xeon).", "r²SCAN+rVV10 relaxation of a molecule in our DFT code, with the learned potential PET-MAD choosing the steps, 2 runs (3 to 8 atoms): 23 to 41 s each on 8 vCPUs (AMD EPYC, AMD EPYC 9755).", "r²SCAN+rVV10 single point of a molecule in our DFT code, with a search for lower electronic states, 2 runs (3 to 8 atoms): 27 to 31 s each on 8 vCPUs (AMD EPYC, AMD EPYC 9755).", "r²SCAN+rVV10 search for saddles and their ends in our DFT code, with the learned potential PET-MAD choosing the steps (109 atoms): 3,279 s on 16 vCPUs (Intel Xeon).", "search for the lowest product with the learned potential PET-MAD and D3(BJ) (109 atoms): 791 s on 16 vCPUs (AMD EPYC).", "rev-vdW-DF2 single point in our DFT code, with a search for lower electronic states, 2 runs (101 to 106 atoms): 43 to 62 s each on 16 vCPUs (AMD EPYC, Intel Xeon).", "RPBE single point in our DFT code, with a search for lower electronic states, 2 runs (101 to 106 atoms): 31 to 63 s each on 16 vCPUs (AMD EPYC, Intel Xeon).", "HSE06-D3(BJ) single point in our DFT code, with a search for lower electronic states, 2 runs (101 to 106 atoms): 163 to 395 s each on 16 vCPUs (AMD EPYC, AMD EPYC 9755).", "ωB97M-V single point in our DFT code, with a search for lower electronic states, 2 runs (101 to 106 atoms): 572 to 768 s each on 16 vCPUs (AMD EPYC, Intel Xeon).", "rev-vdW-DF2 single point of a molecule in our DFT code, with a search for lower electronic states, 2 runs (3 to 8 atoms): 19 to 23 s each on 8 vCPUs (AMD EPYC, Intel Xeon).", "RPBE single point of a molecule in our DFT code, with a search for lower electronic states, 2 runs (3 to 8 atoms): 11 to 16 s each on 8 vCPUs (AMD EPYC, AMD EPYC 9755).", "HSE06-D3(BJ) single point of a molecule in our DFT code, with a search for lower electronic states, 2 runs (3 to 8 atoms): 20 to 36 s each on 8 vCPUs (AMD EPYC, Intel Xeon).", "ωB97M-V single point of a molecule in our DFT code, with a search for lower electronic states, 2 runs (3 to 8 atoms): 60 to 100 s each on 8 vCPUs (AMD EPYC, Intel Xeon).", "rev-vdW-DF2 single points on 5 structures in our DFT code, with a search for lower electronic states (109 atoms): 543 s on 16 vCPUs (Intel Xeon).", "RPBE single points on 5 structures in our DFT code, with a search for lower electronic states (109 atoms): 286 s on 16 vCPUs (AMD EPYC).", "HSE06-D3(BJ) single points on 5 structures in our DFT code, with a search for lower electronic states (109 atoms): 1,759 s on 16 vCPUs (Intel Xeon 6975P-C).", "ωB97M-V single points on 5 structures in our DFT code, with a search for lower electronic states (109 atoms): 2,990 s on 16 vCPUs (AMD EPYC).", "r²SCAN+rVV10 force constants by finite differences in our DFT code, 6 runs (101 to 109 atoms): 499 to 2,240 s each on 16 vCPUs (AMD EPYC, Intel Xeon).", "r²SCAN+rVV10 force constants by finite differences in our DFT code, 2 runs (3 to 8 atoms): 96 to 148 s each on 8 vCPUs (AMD EPYC, AMD EPYC 9755).", "single points of a molecule or a capped cluster in HSE06-D3(BJ), ωB97M-V, r²SCAN+rVV10, in a triple-zeta basis, in our DFT code, 8 runs (3 to 17 atoms): 9 to 43 s each on 8 vCPUs (AMD EPYC, Intel Xeon).", "CCSD(T) of a molecule or a capped cluster in a triple-zeta basis, with MP2 in a quadruple-zeta one, in our DFT code, 2 runs (3 to 9 atoms): 12 to 77 s each on 8 vCPUs (Intel Xeon).", "CCSD(T) of a molecule or a capped cluster in a triple-zeta basis, with MP2 in a quadruple-zeta one, in our DFT code (8 atoms): 33 s on 16 vCPUs (Intel Xeon).", "CCSD(T) of a molecule or a capped cluster in a triple-zeta basis, with MP2 in a quadruple-zeta one, in our DFT code, 5 runs (14 to 17 atoms): 63 to 128 s each on 32 vCPUs (AMD EPYC 9755, Intel Xeon)."]}